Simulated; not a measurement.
{"material": "amorphous Ni₈₀Al₁₄P₆", "nominal_atomic_percent": {"Al": 14.0, "Ni": 80.0, "P": 6.0}, "how_its_cells_were_made": "The learned potential PET-MAD-S 1.6 cooled 6 melts of about 100 atoms (starting temperature 1700 to 1800 K) at 19 to 180 K/ps, with its pressure corrected to DFT's, to 45% of their starting temperature, and then to 300 K in a few ps. VASP, in r²SCAN at one k-point, with collinear spin from a ferromagnetic start, then relaxed each glass's atoms and volume at 0 K. So fast a quench leaves more disorder than a real glass has, and the composition may really crystallise or unmix.", "cell": "Number 2 of 6. One cell's values scatter about the glass's.", "atoms_in_the_cell": {"Al": 14, "Ni": 80, "P": 6}, "structure": {"method": "A learned potential's quench, relaxed in r²SCAN by VASP.", "cubic_cell_side_angstrom": 10.338, "positions_angstrom": {"Al": [[10.33, 8.9, 4.57], [8.18, 3.2, 8.79], [7.18, 7.67, 9.48], [4.4, 4.68, 8.23], [1.09, 4.79, 2.83], [0.84, 1.76, 5.2], [9.58, 8.15, 7.73], [6.85, 5.98, 2.46], [1.08, 1.86, 9.35], [3.13, 8.51, 8.27], [7.25, 9.75, 3.41], [4.05, 2.52, 1.54], [7.28, 10.22, 0.39], [5.83, 8.53, 6.37]], "Ni": [[6.87, 8.16, 1.57], [5.8, 4.04, 1.72], [5.77, 7.72, 4.0], [6.44, 3.24, 7.06], [0.5, 6.05, 7.43], [10.0, 10.25, 6.66], [2.84, 6.76, 3.5], [0.31, 10.33, 0.7], [9.21, 8.78, 9.99], [6.81, 1.55, 4.7], [1.84, 0.78, 7.13], [2.13, 2.51, 3.13], [2.47, 0.95, 0.93], [5.48, 5.95, 6.26], [5.23, 7.16, 8.26], [4.45, 1.95, 7.68], [8.76, 6.9, 1.12], [4.53, 6.94, 1.89], [0.2, 6.96, 3.04], [9.96, 2.87, 3.37], [7.52, 7.07, 7.1], [8.69, 4.89, 7.01], [8.03, 9.14, 5.66], [9.53, 3.13, 0.65], [8.13, 1.33, 6.87], [3.86, 10.11, 6.71], [9.39, 7.02, 5.63], [1.75, 8.85, 2.59], [2.11, 6.41, 1.27], [2.22, 9.84, 4.92], [3.53, 6.78, 9.81], [6.81, 5.25, 8.47], [5.0, 8.49, 0.06], [10.16, 2.24, 7.35], [1.08, 7.33, 9.33], [8.61, 3.1, 5.4], [9.1, 0.92, 9.27], [0.03, 4.08, 8.88], [7.28, 2.34, 0.64], [4.99, 0.85, 0.16], [7.81, 4.77, 0.39], [5.1, 10.15, 4.58], [9.03, 6.19, 9.08], [0.11, 5.4, 0.54], [4.74, 2.66, 3.8], [5.79, 6.03, 0.14], [2.52, 8.93, 0.29], [5.34, 9.72, 8.54], [1.72, 3.57, 0.81], [5.08, 9.54, 2.09], [9.97, 4.96, 4.71], [9.33, 9.1, 2.26], [8.24, 7.52, 3.65], [3.25, 1.71, 5.38], [3.67, 7.91, 5.61], [4.29, 3.78, 5.94], [0.84, 9.75, 8.78], [1.4, 6.52, 5.28], [3.41, 0.58, 3.09], [2.87, 6.31, 7.33], [3.88, 4.72, 0.44], [1.37, 8.44, 6.7], [9.02, 0.75, 4.53], [5.7, 3.4, 9.68], [5.2, 5.21, 3.94], [7.68, 9.6, 8.06], [7.56, 3.24, 3.06], [3.35, 2.76, 9.54], [6.11, 1.3, 2.38], [8.72, 1.13, 2.09], [6.65, 1.37, 8.8], [2.24, 3.23, 7.38], [7.57, 5.51, 4.85], [6.05, 0.56, 6.62], [0.68, 0.48, 3.21], [9.03, 5.0, 2.52], [3.39, 4.54, 2.7], [2.03, 4.06, 4.97], [3.16, 0.39, 9.07], [2.11, 5.01, 9.23]], "P": [[3.73, 8.73, 3.54], [0.58, 1.9, 1.66], [0.47, 7.93, 1.0], [3.5, 5.71, 5.28], [6.38, 3.69, 4.95], [0.41, 4.12, 6.53]]}}, "density": {"method": "The volume that VASP's r²SCAN gave after the learned potential's quench.", "known_error": "Against 31 measured amorphous metals it was 3% high on average, and its root-mean-square error in a change was 9%.", "g_per_cm3": 7.9}}